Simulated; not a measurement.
{"formula": "Cs4CdF6", "space_group": "R-3c", "property": "orbital make-up of the electronic states", "method": {"name": "r²SCAN, with Löwdin's projections of the states", "program": "our DFT code", "known_error": "In our tests on 61 crystals, our DFT code and VASP agreed within 0.05 eV on a centre and 1 point on a share nine times in ten, but another choice of orbitals often changes a share by 10 to 60% of itself, and typically moves a centre by 0.1 eV, or by 0.3 for an early metal's d and 0.7 for a metal's p."}, "notes": ["Our DFT code projects the states on free atoms' orbitals, made orthogonal by Löwdin's method, and our own script averages over energy, so counts and shares are approximate.", "A shell's centre is the mean energy of the middle 80% of its filled states, over all its element's atoms, and its marks are the means around their 10% and 90% points. Its count includes its share of the bonds, so a formally empty shell has one too.", "What a shell has below the lowest energy that is counted, as in the 2s bands of N, O and F, is left out, so its count can be short.", "In our tests against measurement (in arXiv:1505.05245 and arXiv:2007.11150), r²SCAN put the d states of Zn and Cd 1.6 to 3.2 eV too high.", "Energies are from the valence-band top, and states are counted down to −12 eV, or −17 for Cs 5p and Cd 4d. A shell may have gaps between its marks, so its centre is a mean and needn't be a level. Weight in a distant band can pull a mark far out, and the centre too.", "The shares of the highest filled and the lowest empty state are means over any states that are degenerate with them. Those within 0.3 eV can differ, since a flatter band nearby can outweigh that state.", "The empty d shell of Cs isn't projected on, so the other atoms' shares take in part of that weight.", "These states are calculated without spin–orbit coupling, which would split Cs 5p.", "The remaining notes are on the crystal's structure and ground state.", "The gap of a halide in r²SCAN is typically 25 to 35% too narrow, by our tests."], "caution": "Some of these results are doubtful; see the notes after them.", "values": {"filled_shells": {"Cs 5p": {"electrons_per_atom": 5.9, "centre_eV": -5.34, "lower_mark_eV": -5.9, "upper_mark_eV": -4.4}, "Cd 4d": {"electrons_per_atom": 10.0, "centre_eV": -4.75, "lower_mark_eV": -5.3, "upper_mark_eV": -2.9}, "F 2p": {"electrons_per_atom": 5.8, "centre_eV": -0.91, "lower_mark_eV": -2.5, "upper_mark_eV": -0.3}}, "shares_within_0.3_eV_of_the_valence_band_top_percent": {"F 2p": 83, "Cd 4d": 15, "the rest": 2}, "shares_within_0.3_eV_of_the_conduction_band_bottom_percent": {"F 2p": 4, "the rest": 96}, "shares_of_the_highest_filled_state_percent": {"F 2p": 83, "Cd 4d": 14, "the rest": 3}, "shares_of_the_lowest_empty_state_percent": {"F 2p": 3, "the rest": 97}}, "structure": {"cell": {"a": 11.187, "c": 14.222}, "sites": [["Cs", "6a", 0, 0, 0.25], ["Cs", "18e", 0.3638, 0, 0.25], ["Cd", "6b", 0, 0, 0], ["F", "36f", 0.0192, 0.1733, 0.408]], "relaxed_in": "r²SCAN", "starting_structure": "a calculated one from the Alexandria database"}, "ground_state": {"method": "r²SCAN", "program": "our DFT code", "energy_above_hull_meV_per_atom": 10, "magnetic_order": "none"}, "notes_on_the_results": {"notes": ["The highest energy at which Cs 5p holds most of the states is −4.95 eV, with no empty range between that and the next filled states.", "The rest of the states lies in shells that aren't named, such as most elements' outer s, or in no orbital, as between the atoms. At the conduction-band bottom it is so large that the named shells are a poor description. Most metals' empty p shells aren't projected on, so their neighbours' counts and shares take in part of that weight."]}, "run_times": {"this_property": ["Our DFT code, r²SCAN single point with density of states (22 atoms, 3×3×3 k-mesh, 7×7×7 k-mesh for the density of states): 30 s on 16 vCPUs (Intel Xeon)."]}}